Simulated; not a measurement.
{"formula": "In2CrF4", "space_group": "P2/m", "property": "magnetocrystalline anisotropy and orbital moments", "method": {"name": "r²SCAN with spin–orbit coupling, by second variation with a local stand-in for r²SCAN's exchange–correlation kernel in the spins' response", "program": "dft", "known_error": "On 20 ferromagnetic metals in our tests, given their measured structures and orders, it had the measured easy direction for 15 and the anisotropy constant within a factor of two for 10, but another order can reverse its sign."}, "notes": ["These values belong to the calculated collinear order, which may well not be the real one, and another order would have others.", "The finest k-mesh has 1,296 points, with 130 empty bands and a smearing of 0.1 eV.", "The remaining notes are on the crystal's structure and ground state.", "r²SCAN+U+rVV10 can choose the wrong magnetic order, or give one to a crystal that really has none."], "caution": "The crystal's structure or ground state is in some doubt; see the notes after the results.", "values": {"anisotropy_constant_MJ_per_m3": null}, "structure": {"cell": {"a": 4.926, "b": 3.127, "c": 7.743, "beta": 106.65}, "sites": [["In", "2m", 0.3109, 0, 0.6232], ["Cr", "1b", 0, 0.5, 0], ["F", "2m", 0.0762, 0, 0.8524], ["F", "2n", 0.443, 0.5, 0.1811]], "relaxed_in": "r²SCAN+U+rVV10 (U = 1 eV on Cr)", "starting_structure": "a calculated one from the Alexandria database"}, "ground_state": {"method": "r²SCAN+U+rVV10", "program": "dft", "energy_above_hull_meV_per_atom": 155, "magnetic_order": "antiferromagnetic", "kind_of_order_is_decided_in_this_method": false}, "notes_on_the_results": {"notes": ["None of the figures below is given as a value, since it is an oxide or a halide that comes out as a metal, which is often false and then spoils the anisotropy.", "Spin–orbit coupling is added to the collinear state by second variation. In r²SCAN the spin moments within atomic spheres are Cr ±3.13 μB. This calculation leaves out the U, so its moments and gap differ from the ground state's.", "The easiest direction comes out as [1 0 0.37]. Spins along [−0.54 0 1] cost 0.42 meV per magnetic atom more, and along b, the hardest, 0.49. The barrier between the first two is K = 0.59 MJ/m³.", "Orbital moments within atomic spheres, in second variation, with the spins along [1 0 0.37] and then along [−0.54 0 1], and positive where parallel to the atom's spin: Cr −0.036 and −0.016 μB.", "In the calculated order, spins are opposed in all of the Cr–Cr pairs at 3.13 Å. The real crystal's pattern can be another.", "The remaining notes are on the crystal's structure and ground state.", "The crystal's strongest bonds, judged by their lengths, formed layers before its relaxation, and now form a three-dimensional network.", "The magnetic order is undecided, since the lowest states are too close to rank with confidence.", "The crystal comes out as a metal with its U, which suits insulators: a U favours moments, and an order of charges or orbitals that would open a gap can be missed."]}, "run_times": {"this_property": ["r²SCAN single point with force-theorem magnetic anisotropy, 2 runs (14 atoms, 162 k-points, spin-polarised): 47 s and 2.8 min (1,296-point k-mesh for the non-self-consistent bands) on 16 vCPUs (AMD EPYC).", "pymatgen, Ewald sums of magnetic dipoles: 2 s on 4 vCPUs (AMD EPYC).", "Together these used 58 vCPU-minutes."]}}